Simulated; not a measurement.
{"formula": "Ti2CuSn", "space_group": "P4/mmm", "property": "plasma frequency and Fermi velocity", "method": {"name": "r²SCAN", "program": "The DFT code and BoltzTraP2 26.3.1", "known_error": "In our tests on 28 metals, its plasma frequencies missed the measured ones by 13% in the median and were mostly too high, most of all in the magnets Fe and FeSn, at 1.7 and 2.6 times the measured."}, "notes": ["BoltzTraP2 interpolated the bands from 164 irreducible k-points. The sums over the Fermi surface are at 300 K, without spin–orbit coupling. The plasma frequency is Drude's, unscreened. All electrons are taken to have one mean free path λ, which isn't calculated. Correlations that make electrons heavier are left out.", "These are the figures of the magnetic order that is given, and can change much with that order.", "The remaining notes are on the crystal's structure and ground state.", "r²SCAN can give a metal moments that are too large, or that the real one lacks, and can choose the wrong order."], "values": {"plasma_frequency_eV": 3.28, "rms_fermi_velocity_1e5_m_per_s": 4.94, "resistivity_times_mean_free_path_1e-16_ohm_m2": 24.2, "lowest_plasma_frequency_eV": 1.66, "highest_plasma_frequency_eV": 3.84, "resistivity_times_mean_free_path_along_best_axis_1e-16_ohm_m2": 18.8, "resistivity_times_mean_free_path_along_worst_axis_1e-16_ohm_m2": 56.0}, "structure": {"cell": {"a": 3.985, "c": 4.202}, "sites": [["Ti", "2e", 0, 0.5, 0.5], ["Cu", "1a", 0, 0, 0], ["Sn", "1c", 0.5, 0.5, 0]], "relaxed_in": "r²SCAN", "starting_structure": "a calculated one from the Alexandria database"}, "ground_state": {"method": "r²SCAN", "program": "dft", "energy_above_hull_meV_per_atom": 36, "magnetic_order": "antiferromagnetic"}, "notes_on_the_results": {"notes": ["The plasma frequency is 3.84 eV in the ab plane and 1.66 along c, with a root mean square of 3.28. On their own k-mesh, these sums have 0.28 states per eV and atom at the Fermi level.", "The resistivity times λ is 18.8 × 10⁻¹⁶ Ω m² in the ab plane and 56.0 along c, with a harmonic mean of 24.2."]}, "run_times": {"this_property": ["r²SCAN single point with band energies, 3 runs (8 atoms, 648 k-points, spin-polarised): from 18 s (bands at 65 k-points) to 24 s (bands at 320 k-points) on 16 vCPUs (AMD EPYC), summing to 60 s.", "BoltzTraP2, band interpolation and Boltzmann transport, 2 runs (8 atoms, 12 bands): 5 s (65 irreducible k-points) and 6 s (164 irreducible k-points) on 4 vCPUs (AMD EPYC).", "Together these used 17 vCPU-minutes."]}}